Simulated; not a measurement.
{"formula": "ScTiCu4In2", "space_group": "P4/mmm", "property": "relaxed structure and formation energy", "method": {"name": "r²SCAN", "program": "dft", "known_error": "On alloys and other crystals with few anions or none in our tests, it missed measured formation enthalpies by 0.05 eV per atom and volumes by 1.5% on average. Its competing phases and elements may have used any of our builds. Put on one zero, their energies agreed within 0.13 meV per atom in nine of ten, but about one magnetic run in fifty ended in another state."}, "notes": ["A learned potential took the relaxation's first steps, and DFT finished it. No distortion of lower symmetry was looked for, except any that an order of spins or orbitals brings, so the crystal may be unstable against one.", "The hull is built from a list of measured and predicted phases of these elements, in the same method. Most of those were relaxed by a learned potential and then loosely by DFT, which in a few left the potential's cell as it was.", "In our tests the cohesive energies of 22 transition metals missed by 0.4 eV per atom on average, and a compound carries its elements' errors in proportion.", "The states at the Fermi level are averaged over about 0.1 eV.", "A label such as In1 counts that element's sites, in the structure's order.", "Our list of phases has no other structure of this formula, so none was compared."], "structure": {"cell": {"a": 4.437, "c": 6.281}, "sites": [["Sc", "1a", 0, 0, 0], ["Ti", "1d", 0.5, 0.5, 0.5], ["Cu", "4i", 0, 0.5, 0.2615], ["In", "1b", 0, 0, 0.5], ["In", "1c", 0.5, 0.5, 0]], "relaxed_in": "r²SCAN", "before_relaxation": {"source": "a calculated one from the Open Quantum Materials Database", "space_group": "P4/mmm", "cell": {"a": 4.452, "c": 6.332}, "sites": [["Sc", "1a", 0, 0, 0], ["Ti", "1d", 0.5, 0.5, 0.5], ["Cu", "4i", 0, 0.5, 0.2602], ["In", "1b", 0, 0, 0.5], ["In", "1c", 0.5, 0.5, 0]]}}, "values": {"formation_energy_eV_per_atom": -0.266, "energy_above_hull_meV_per_atom": 25, "cohesive_energy_eV_per_atom": 3.9, "band_gap_eV": 0.0, "states_at_fermi_level_per_eV_per_atom": 0.28, "unenhanced_sommerfeld_coefficient_mJ_per_K2_per_mol_of_atoms": 0.66, "density_g_per_cm3": 7.74, "volume_Å3_per_atom": 15.46, "magnetic_order": "none", "dimensions_of_bonding": 3, "is_polar": false, "nearest_neighbours_Å": {"Cu–In": 2.68, "Ti–Cu": 2.68, "Sc–Cu": 2.76}, "neighbours": {"Sc": "8 Cu at 2.76 Å and 6 In at 3.14 Å", "Ti": "8 Cu at 2.68 Å and 6 In at 3.14 Å", "Cu": "2 Ti at 2.68 Å, 4 In (2 at 2.68 and 2 at 2.76 Å), 2 Sc at 2.76 Å and 5 Cu (1 at 3.00 and 4 at 3.14 Å)", "In1": "8 Cu at 2.68 Å, 4 Ti at 3.14 Å and 2 Sc at 3.14 Å", "In2": "8 Cu at 2.76 Å, 4 Sc at 3.14 Å and 2 Ti at 3.14 Å"}, "lowest_mixture_of_other_formulas": [{"formula": "ScCu4In", "space_group": "F-43m", "share_of_atoms": 0.75, "formation_energy_eV_per_atom": -0.3, "structure_is_from": "the Materials Project"}, {"formula": "TiIn", "space_group": "P4/mmm", "share_of_atoms": 0.25, "formation_energy_eV_per_atom": -0.263, "structure_is_from": "the Materials Project"}], "energy_above_that_mixture_meV_per_atom": 25}, "notes_on_the_results": {"notes": ["The formation energy is relative to hcp Sc (ferromagnetic in r²SCAN, unlike the real metal; the moments lower that metal by about 40 meV per Sc atom), ω-Ti (lower in r²SCAN than its usual form), fcc Cu and tetragonal In.", "No lower state came from starting with parallel or opposed spins."]}, "run_times": {"relaxation_and_ground_state": ["The learned potential PET-MAD, first guess at the structure, which DFT may not use (8 atoms): 16 s on 4 vCPUs (AMD EPYC).", "r²SCAN single point, 9 runs: from 10 s (8 atoms, 256 k-points, light settings) to 50 s (16 atoms, 128 k-points, spin-polarised, light settings) on 4 vCPUs (Intel Xeon), summing to 4.0 min.", "r²SCAN single point (16 atoms, 128 k-points, spin-polarised, light settings): 14 s on 16 vCPUs (AMD EPYC).", "r²SCAN relaxation (8 atoms, 294 k-points, 4 steps): 20 s on 4 vCPUs (Intel Xeon).", "r²SCAN relaxation (8 atoms, 720 k-points, 4 steps): 7 s on 16 vCPUs (AMD EPYC).", "r²SCAN single point with band energies (8 atoms, 392 k-points, bands at 186 k-points): 25 s on 4 vCPUs (Intel Xeon).", "Together these used 26 vCPU-minutes."]}}